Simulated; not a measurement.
{"formula": "Mg2Ge", "space_group": "Fm-3m", "property": "point defect", "of": {"defect": "Li on Mg's site"}, "method": {"name": "HSE06 supercell at one k-point, with the atoms held where r²SCAN left them after a search in PBEsol, and corrected for its size", "program": "VASP 6.6.1, with our DFT code for the band gap and the permittivities, and pydefect 0.10.1 for the correction", "known_error": "Only two deep acceptors' levels were checked, which were 0.06 and 0.13 eV deeper than measured."}, "notes": ["Charges from +1 to −1 were calculated, in a supercell of 48 atoms whose images lie 11.0 Å apart. There, at one mean-value k-point, away from Γ, VASP relaxed six defect structures with PBEsol, and then, with r²SCAN, the best at each charge that the defect held. A relaxation stops, often at its first step in the second functional, once it is predicted to gain under 4 meV more in the first or 8 meV in the second, and that gain is counted. One that runs out of steps may have up to 50 meV left. The size correction (after Kumagai and Oba) uses a static permittivity of 19.6.", "Only the nearest neighbours are listed, so longer bonds may be left out.", "A shallow level's depth isn't the hybrid's own, since the model takes its mass and permittivity from the study in r²SCAN."], "caution": "Some of these results are doubtful; see the notes after them.", "structure": {"cell": {"a": 6.367}, "sites": [["Mg", "8c", 0.25, 0.25, 0.25], ["Ge", "4a", 0, 0, 0]], "relaxed_in": "r²SCAN", "starting_structure": "a measured one from the Crystallography Open Database"}, "values": {"host_band_gap_eV": 0.51, "stable_charges": [0, -1], "transition_levels": [{"charges": "0/-1", "above_valence_band_eV": 0.02, "below_conduction_band_eV": 0.49, "kind": "shallow acceptor"}]}, "ground_state": {"method": "r²SCAN", "program": "our DFT code", "energy_above_hull_meV_per_atom": 0, "magnetic_order": "none"}, "notes_on_the_results": {"notes": ["VASP then ran HSE06 on two of the defect's structures and on the perfect cell, with the atoms held. Those are the states that were stable in r²SCAN or might become so, and the hybrid hasn't tested any other charge. The valence-band top is the perfect cell's highest level, moved by r²SCAN's step from its k-point to the true top, and the gap of 0.5 eV is HSE06's by our DFT code.", "As the Fermi level rises through the gap, the defect's charge goes from 0 to −1. (0/−1) is shallow: no deeper state of its hole was found, and a hydrogen-like model with a calculated band mass of 0.61 free-electron masses binds it by roughly 0.022 eV. No positive state was found to be stable in the gap.", "Counting from the valence-band top, the study from r²SCAN's energies, in the same gap, has (0/−1) shallow, about 0.022 eV from the valence-band top by a hydrogen-like model.", "At a charge of −1, it has 4 Ge at 2.77 Å and 6 Mg at 3.12 Å, where Mg had 4 Ge at 2.76 Å and 6 Mg at 3.18 Å.", "In HSE06 some of the charge is in a band at a charge of 0, so that state is left out.", "These further numbers aren't settled. A state at a charge of 0 isn't counted, since some of the charge is in a band. If it is counted, then by HSE06's own states, at 0 and −1, (0/−1) lies 0.18 eV inside the valence band. The energy of so spread a hole depends on the cell. At its one k-point, the perfect crystal's highest filled level lies 0.47 eV below the valence-band top, and the hole gains up to 0.13 eV by exchange with itself.", "The remaining notes are on the crystal's structure and ground state.", "In r²SCAN, a gap as narrow as this crystal's is often half the real one, or less."]}, "run_times": {"this_property": ["Our DFT code, r²SCAN single point (3 atoms, 5×5×5 k-mesh): 3 s on 4 vCPUs (Intel Xeon).", "Our DFT code, HSE06 single point with band energies (3 atoms, 6×6×6 k-mesh, bands at 1 k-point): 9 s on 16 vCPUs (Intel Xeon).", "Our DFT code, r²SCAN single point with band energies (3 atoms, 7×7×7 k-mesh, bands at 4 k-points): 4 s on 4 vCPUs (Intel Xeon).", "Our DFT code, r²SCAN DFPT Γ-point phonons, permittivity and Born charges with their ground state (3 atoms, 6×6×6 k-mesh, 9×9×9 k-mesh for the density and further k-points of its own for the field's response): 27 s on 4 vCPUs (Intel Xeon).", "pydefect, finite-size charge corrections, 6 runs: 1 to 2 s each on 4 vCPUs (AMD EPYC), summing to 11 s.", "Its runs, timed or not, include those on the perfect crystal, and the semilocal search for the defect's structures."]}}